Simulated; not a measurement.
{"material": "amorphous Ga₀.₇Nb₀.₃O₁.₈ on monolayer MoS₂", "family": "amorphous insulators on monolayer channels", "design": {"channel": "MoS2", "host": "Ga", "guest": "Nb", "share": 0.3, "nitrogen": 0}, "what": "one cell of amorphous Ga₀.₇Nb₀.₃O₁.₈", "formula": "Ga28Nb12O72", "method": "Quenched from the melt with the learned potential PET-MAD, which also gave the vibrations, and relaxed with its cell in r²SCAN (our DFT code). The gap with vibrations is from one snapshot, so its difference from the gap at rest is noisy. A gap is at Γ. It passes over one filled level for every 20 anions, and up to as many empty ones that are spread over fewer than ten atoms. The optical permittivity is from r²SCAN in VASP.", "check_against_measurements": {"summary": "This method failed its check, against 20 barriers for holes by photoemission on MoS₂ and WS₂ of one or more layers. A change of insulator was 1.31 eV off (root mean square), where 0.5 was allowed and predicting no change gives 1.28. The values were 1.0 eV off, and the worst, one each of TiO₂ and ZnO, 2.5 eV. Three changes of channel on silica were 0.95 eV off, against 0.57. Six conduction edges by internal photoemission were from 0.4 eV too low to 1.4 eV too high. These figures are from before hydrogen was tethered to the anions in the melt. The channel's gap, which the barrier for electrons subtracts, is unchecked, as are the density, the permittivity and the bonds.", "properties": {}}, "caveats": ["By our own rule, a cell is partly crystallised if its cations' strongest Bragg peak is over half a perfect crystal's. Glassy ones have 0.15 to 0.4 of it, and some lie between.", "The hybrid's gaps of these glasses can miss those of real films by about 2 eV either way. Silica's is 9.9 eV against a measured 8.9 (Afanas'ev and Stesmans, 2000)."], "quench_ps": 14.7, "partly_crystallised": false, "density_g_cm3": 4.285, "optical_permittivity_zz": 3.35, "gap_ev": {"r2scan": 3.81, "hse06": 4.946, "dielectric_dependent_pbe0": 6.19, "dielectric_dependent_pbe0_with_vibrations": 5.913}, "cations": {"Ga": {"anions_around": 4.286, "median_bond_angstrom": 1.861}, "Nb": {"anions_around": 5.583, "median_bond_angstrom": 1.974}}, "largest_force_left_ev_angstrom": 0.026, "structure_from_learned_potential": {"lattice_angstrom": [[11.842, 0.0, 0.0], [0.0, 11.842, 0.0], [0.0, 0.0, 11.842]], "sites_fractional": [["O", 0.4266, 0.4047, 0.9957], ["O", 0.1236, 0.1798, 0.4211], ["O", 0.5881, 0.857, 0.9203], ["O", 0.1791, 0.7598, 0.2814], ["Ga", 0.5973, 0.1731, 0.2717], ["Ga", 0.5796, 0.953, 0.1765], ["Ga", 0.8877, 0.312, 0.2477], ["Ga", 0.021, 0.9257, 0.1467], ["O", 0.2029, 0.6992, 0.8656], ["O", 0.4917, 0.3314, 0.4559], ["O", 0.321, 0.7772, 0.05], ["Ga", 0.6337, 0.2821, 0.5101], ["O", 0.0346, 0.8719, 0.8986], ["O", 0.05, 0.9557, 0.3015], ["O", 0.9163, 0.0173, 0.0848], ["Nb", 0.5675, 0.1687, 0.7719], ["Ga", 0.0339, 0.7983, 0.3375], ["O", 0.0904, 0.1093, 0.9653], ["O", 0.4364, 0.0848, 0.7813], ["Ga", 0.31, 0.5016, 0.3048], ["O", 0.3153, 0.9839, 0.2591], ["Ga", 0.9883, 0.9744, 0.635], ["O", 0.3219, 0.1483, 0.0024], ["Ga", 0.7833, 0.0502, 0.444], ["O", 0.7036, 0.4151, 0.5254], ["O", 0.7504, 0.7569, 0.7969], ["Ga", 0.1852, 0.8382, 0.9463], ["O", 0.8575, 0.5995, 0.5397], ["O", 0.6033, 0.5547, 0.3804], ["O", 0.3814, 0.5026, 0.7937], ["O", 0.4454, 0.3046, 0.7849], ["O", 0.2948, 0.7136, 0.6543], ["O", 0.6874, 0.1717, 0.4107], ["Ga", 0.1809, 0.2146, 0.0294], ["O", 0.1603, 0.8999, 0.0912], ["O", 0.4234, 0.7644, 0.2592], ["O", 0.2334, 0.2219, 0.814], ["O", 0.9237, 0.8361, 0.6682], ["O", 0.2827, 0.345, 0.609], ["Ga", 0.61, 0.9127, 0.612], ["Nb", 0.5303, 0.414, 0.8773], ["Nb", 0.4045, 0.0009, 0.4189], ["O", 0.7222, 0.921, 0.5069], ["Nb", 0.2927, 0.8291, 0.201], ["O", 0.8576, 0.19, 0.9135], ["O", 0.1589, 0.4622, 0.7927], ["O", 0.6671, 0.0847, 0.1566], ["O", 0.4406, 0.7327, 0.864], ["Nb", 0.2129, 0.8014, 0.5573], ["O", 0.6635, 0.8302, 0.2076], ["Nb", 0.2804, 0.3639, 0.761], ["Ga", 0.342, 0.2925, 0.4788], ["Nb", 0.9511, 0.0679, 0.9054], ["O", 0.2135, 0.1823, 0.18], ["O", 0.3052, 0.8701, 0.4515], ["O", 0.3516, 0.1402, 0.4514], ["O", 0.4599, 0.2017, 0.1886], ["Ga", 0.4919, 0.6746, 0.3709], ["Ga", 0.4265, 0.8633, 0.9612], ["O", 0.9279, 0.0506, 0.5118], ["Nb", 0.7317, 0.8153, 0.352], ["Ga", 0.1605, 0.2616, 0.3009], ["O", 0.9338, 0.5187, 0.1597], ["Ga", 0.5, 0.344, 0.1243], ["O", 0.1388, 0.9221, 0.6195], ["O", 0.0428, 0.343, 0.2308], ["O", 0.5932, 0.7781, 0.4238], ["Nb", 0.0846, 0.4668, 0.1221], ["O", 0.4537, 0.9629, 0.0867], ["O", 0.8611, 0.7165, 0.982], ["O", 0.4834, 0.9711, 0.5464], ["Ga", 0.0956, 0.5858, 0.8579], ["Ga", 0.3534, 0.0949, 0.147], ["O", 0.6227, 0.3535, 0.0191], ["O", 0.0853, 0.7274, 0.4929], ["Ga", 0.5368, 0.4244, 0.3393], ["O", 0.834, 0.9437, 0.8841], ["O", 0.0641, 0.5897, 0.0107], ["O", 0.5299, 0.0223, 0.3173], ["Ga", 0.6842, 0.9728, 0.8778], ["Ga", 0.0162, 0.083, 0.3847], ["Nb", 0.5994, 0.7192, 0.8093], ["Ga", 0.3314, 0.6502, 0.7938], ["Ga", 0.7284, 0.2406, 0.9911], ["Ga", 0.306, 0.0883, 0.8605], ["O", 0.2633, 0.3623, 0.3643], ["O", 0.5956, 0.1908, 0.6225], ["O", 0.371, 0.5894, 0.4122], ["O", 0.4373, 0.4547, 0.2245], ["Ga", 0.9366, 0.6591, 0.0988], ["O", 0.9877, 0.0685, 0.7533], ["O", 0.1961, 0.5298, 0.207], ["Ga", 0.8233, 0.0857, 0.1894], ["O", 0.641, 0.1178, 0.9225], ["O", 0.9794, 0.6547, 0.7853], ["O", 0.1362, 0.3604, 0.0183], ["O", 0.6206, 0.3278, 0.2515], ["Ga", 0.9303, 0.7329, 0.5535], ["O", 0.7962, 0.9735, 0.3078], ["O", 0.5668, 0.7703, 0.6673], ["O", 0.9029, 0.1638, 0.3078], ["O", 0.8431, 0.4223, 0.3446], ["Nb", 0.9067, 0.7818, 0.8465], ["O", 0.6459, 0.3102, 0.8206], ["O", 0.8167, 0.2428, 0.1275], ["Nb", 0.7689, 0.5269, 0.4298], ["O", 0.2982, 0.9324, 0.8844], ["O", 0.9014, 0.8109, 0.4217], ["O", 0.7767, 0.6645, 0.331], ["O", 0.9669, 0.7795, 0.1902], ["O", 0.6466, 0.0093, 0.7309], ["O", 0.5986, 0.5607, 0.8392]]}, "structure_after_r2scan": {"lattice_angstrom": [[12.049, 0.372, 0.067], [0.372, 11.39, -0.215], [0.067, -0.215, 11.929]], "sites_fractional": [["O", 0.4349, 0.4478, 0.0131], ["O", 0.1194, 0.1824, 0.43], ["O", 0.5926, 0.8523, 0.9099], ["O", 0.187, 0.7751, 0.3142], ["Ga", 0.5975, 0.1868, 0.2752], ["Ga", 0.596, 0.9684, 0.1576], ["Ga", 0.8902, 0.3278, 0.251], ["Ga", 0.0169, 0.9138, 0.1492], ["O", 0.2131, 0.6935, 0.872], ["O", 0.4878, 0.3273, 0.45], ["O", 0.3424, 0.786, 0.048], ["Ga", 0.6211, 0.2826, 0.5219], ["O", 0.0329, 0.8691, 0.8992], ["O", 0.0382, 0.9541, 0.3007], ["O", 0.9178, 0.0124, 0.0836], ["Nb", 0.5647, 0.1674, 0.7797], ["Ga", 0.0297, 0.7906, 0.3388], ["O", 0.089, 0.1037, 0.9716], ["O", 0.4513, 0.0645, 0.8008], ["Ga", 0.2929, 0.5127, 0.3207], ["O", 0.3412, 0.9669, 0.245], ["Ga", 0.0013, 0.9646, 0.6249], ["O", 0.3194, 0.1514, 0.0045], ["Ga", 0.7885, 0.0529, 0.4434], ["O", 0.6892, 0.4172, 0.5369], ["O", 0.7556, 0.7508, 0.7867], ["Ga", 0.1837, 0.8413, 0.9448], ["O", 0.8368, 0.6067, 0.5513], ["O", 0.5728, 0.5737, 0.4193], ["O", 0.3873, 0.5007, 0.7873], ["O", 0.4352, 0.2929, 0.8258], ["O", 0.2727, 0.7073, 0.6415], ["O", 0.6861, 0.1777, 0.415], ["Ga", 0.1761, 0.1998, 0.047], ["O", 0.156, 0.8709, 0.0971], ["O", 0.4116, 0.7208, 0.2479], ["O", 0.2362, 0.2081, 0.7948], ["O", 0.9342, 0.8291, 0.6642], ["O", 0.3016, 0.3378, 0.6088], ["Ga", 0.6149, 0.9165, 0.6079], ["Nb", 0.5243, 0.4251, 0.8848], ["Nb", 0.4329, 0.9827, 0.413], ["O", 0.7191, 0.9235, 0.4965], ["Nb", 0.2961, 0.8176, 0.1998], ["O", 0.8552, 0.1836, 0.9203], ["O", 0.1662, 0.4524, 0.7986], ["O", 0.6785, 0.1044, 0.1494], ["O", 0.4419, 0.7474, 0.8316], ["Nb", 0.2201, 0.7647, 0.5089], ["O", 0.675, 0.8351, 0.1924], ["Nb", 0.2886, 0.3529, 0.7601], ["Ga", 0.3451, 0.281, 0.4718], ["Nb", 0.9576, 0.0591, 0.9029], ["O", 0.2202, 0.1702, 0.1919], ["O", 0.3505, 0.8446, 0.4497], ["O", 0.3537, 0.1258, 0.4286], ["O", 0.4629, 0.2161, 0.1876], ["Ga", 0.4637, 0.6983, 0.3918], ["Ga", 0.4311, 0.8687, 0.9527], ["O", 0.926, 0.0514, 0.5139], ["Nb", 0.7202, 0.8248, 0.3432], ["Ga", 0.1611, 0.2596, 0.3117], ["O", 0.9253, 0.5088, 0.153], ["Ga", 0.4993, 0.3645, 0.1321], ["O", 0.1355, 0.9025, 0.5565], ["O", 0.0449, 0.344, 0.2383], ["O", 0.5628, 0.8204, 0.3951], ["Nb", 0.0842, 0.4667, 0.1307], ["O", 0.4756, 0.9816, 0.067], ["O", 0.8588, 0.7216, 0.9782], ["O", 0.4931, 0.9938, 0.5504], ["Ga", 0.1075, 0.5836, 0.8692], ["Ga", 0.3699, 0.099, 0.1442], ["O", 0.616, 0.3488, 0.0194], ["O", 0.0774, 0.6927, 0.4767], ["Ga", 0.5281, 0.4398, 0.3528], ["O", 0.836, 0.944, 0.8788], ["O", 0.0639, 0.5891, 0.0179], ["O", 0.544, 0.0318, 0.3037], ["Ga", 0.6876, 0.9671, 0.8727], ["Ga", 0.015, 0.0875, 0.3907], ["Nb", 0.6042, 0.7192, 0.7924], ["Ga", 0.3329, 0.656, 0.7766], ["Ga", 0.7279, 0.2301, 0.0096], ["Ga", 0.3129, 0.0877, 0.8607], ["O", 0.2577, 0.3653, 0.3724], ["O", 0.5691, 0.1978, 0.6297], ["O", 0.3317, 0.6172, 0.4315], ["O", 0.4243, 0.469, 0.2457], ["Ga", 0.9257, 0.6542, 0.0931], ["O", 0.0, 0.0564, 0.7522], ["O", 0.1819, 0.5403, 0.2219], ["Ga", 0.8317, 0.0935, 0.1937], ["O", 0.644, 0.1179, 0.9232], ["O", 0.9905, 0.643, 0.7912], ["O", 0.1469, 0.3559, 0.0295], ["O", 0.6174, 0.3473, 0.2548], ["Ga", 0.9319, 0.7247, 0.543], ["O", 0.7952, 0.9779, 0.3029], ["O", 0.5824, 0.7653, 0.6461], ["O", 0.9036, 0.1734, 0.3132], ["O", 0.8349, 0.4331, 0.3586], ["Nb", 0.9058, 0.7762, 0.8406], ["O", 0.6342, 0.3163, 0.8139], ["O", 0.8245, 0.2538, 0.133], ["Nb", 0.7481, 0.5333, 0.4488], ["O", 0.2925, 0.9329, 0.8884], ["O", 0.8928, 0.8011, 0.414], ["O", 0.7453, 0.6636, 0.3404], ["O", 0.9695, 0.7664, 0.1924], ["O", 0.6585, 0.0096, 0.7267], ["O", 0.5997, 0.5631, 0.8364]]}, "run_times": ["r²SCAN and HSE06 on the channel in our DFT code, 2 runs (3 to 12 atoms): 8 to 30 s each on 16 vCPUs (AMD EPYC, Intel Xeon).", "melt, quench and vibrations of the glass with PET-MAD, 6 runs (112 atoms): 2,828 to 3,188 s each on 4 vCPUs (AMD EPYC).", "r²SCAN relaxation of the glass in our DFT code, 6 runs (112 atoms): 239 to 652 s each on 16 vCPUs (AMD EPYC).", "levels of the glass in our DFT code, once with HSE06 and twice with dielectric-dependent PBE0, 6 runs (112 atoms): 345 to 724 s each on 16 vCPUs (AMD EPYC, Intel Xeon).", "melt and quench of the film with PET-MAD, 16 runs (135 atoms): 1,476 to 3,249 s each on 4 vCPUs (AMD EPYC, Intel Xeon).", "relaxation of the sheet on the film with PET-MAD and D3, 16 runs (171 atoms): 397 to 659 s each on 4 vCPUs (AMD EPYC, Intel Xeon).", "r²SCAN+rVV10 relaxation of the stack in our DFT code, 16 runs (171 atoms): 58 to 159 s each on 16 vCPUs (AMD EPYC, Intel Xeon)."]}